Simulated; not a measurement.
{"formula": "Sr8Bi5Cl", "space_group": "I-4", "property": "effective masses", "method": {"name": "r²SCAN+rVV10 without spin–orbit coupling or phonons, as the bare bands' conductivity masses, averaged over each edge's carriers at 300 K", "program": "The DFT code and BoltzTraP2 26.3.1", "known_error": "In our tests on two lead chalcogenides, of whose gaps spin–orbit coupling takes much, masses without it were about four times the measured ones or more."}, "notes": ["A carrier's mass is the harmonic mean over directions.", "The distance to the next band is the least at one k-point, among the states within 0.1 eV of the edge.", "Spin–orbit coupling splits a degenerate valence top, and can make the holes' density-of-states mass lighter.", "The remaining notes are on the crystal's structure and ground state.", "The ground state's two gaps alone don't show whether spin–orbit coupling has inverted the bands.", "Without spin–orbit coupling, the gap in r²SCAN+rVV10 of a compound of Pb, Bi or Po can be far wider than the real one, as it is in PbTe and Bi₂Te₃.", "With spin–orbit coupling a gap in r²SCAN+rVV10 is usually too narrow, unless the bands are inverted, so it needn't be nearer the real one than the gap without."], "caution": "Some of these results are doubtful; see the notes after them.", "values": {"electron_mass_mₑ": 0.16, "electron_masses_by_direction_mₑ": {"in the ab plane": 0.19, "along c": 0.12}, "electron_density_of_states_mass_mₑ": 0.15, "effective_density_of_conduction_states_at_300_K_per_cm3": 1.4e+18, "conduction_bottom_at": "Γ", "distance_to_the_next_conduction_band_eV": 0.67, "hole_mass_mₑ": 0.53, "hole_masses_by_direction_mₑ": {"in the ab plane": 0.46, "along c": 0.76}, "hole_density_of_states_mass_mₑ": 0.87, "effective_density_of_valence_states_at_300_K_per_cm3": 2.1e+19, "valence_top_at": "Γ", "distance_to_the_next_valence_band_eV": 0.0}, "structure": {"cell": {"a": 9.995, "c": 10.17}, "sites": [["Sr", "8g", 0.0674, 0.1803, 0.2976], ["Sr", "8g", 0.0776, 0.3161, 0.9292], ["Bi", "2a", 0, 0, 0], ["Bi", "8g", 0.1299, 0.2498, 0.6152], ["Cl", "2c", 0, 0.5, 0.25]], "relaxed_in": "r²SCAN+rVV10", "starting_structure": "a calculated one from the Alexandria database"}, "ground_state": {"method": "r²SCAN+rVV10", "program": "dft", "energy_above_hull_meV_per_atom": 43, "magnetic_order": "none"}, "notes_on_the_results": {"notes": ["Spin–orbit coupling, which is left out, takes much of HSE06's gap, so the real masses may be far from these, and even several times lighter.", "Two bands meet at the valence top, to within 5 meV.", "Spin–orbit coupling may invert these bands, which would make these masses false."]}, "run_times": {"this_property": ["r²SCAN+rVV10 single point with band energies, 6 runs (14 atoms, 4×4×4 k-mesh): from 7 s (bands at 20 k-points) to 86 s (bands at 320 k-points) on 16 vCPUs, summing to 4.1 min.", "BoltzTraP2, band interpolation and Boltzmann transport (14 atoms, 4 bands, 336 irreducible k-points): 6 s on 4 vCPUs (Intel Xeon).", "Together these used 66 vCPU-minutes."]}}